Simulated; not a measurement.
{"formula": "HfGe", "space_group": "Fm-3m", "property": "surface energy and work function", "of": {"face": "(1 1 1)", "termination": "half a plane of Ge, with Hf at 1.56 Å beneath it as cut"}, "method": {"name": "r²SCAN on a slab", "program": "dft", "known_error": "In our r²SCAN tests, work functions were 0.2 eV too low on average and up to 0.7 (37 faces of 16 crystals), and five elements' mean surface energies within 21% of measurement; compounds' are untested."}, "notes": ["The surface stress is rough: in our test on one face of a metal, it went from 0.8 to 1.9 N/m with the mesh and the thickness.", "The cut leaves half of one plane on each side, and a face that ends in a whole plane can have very different values.", "The cut breaks 23.6 Hf–Ge (2.71 Å) bonds per nm², for the two new faces together.", "The slab is bare and stoichiometric. A learned potential (PET-OMat) chose its cut and starting positions, from which r²SCAN relaxed it. A reconstruction may have been missed, and no other thickness was tried.", "The values leave out spin–orbit coupling."], "structure": {"cell": {"a": 5.417}, "sites": [["Hf", "4a", 0, 0, 0], ["Ge", "4b", 0.5, 0.5, 0.5]], "relaxed_in": "r²SCAN", "starting_structure": "a calculated one from the Open Quantum Materials Database", "slab": {"atoms": 20, "thickness_A": 15.6, "surface_cell": {"a": 3.83, "b": 6.63, "gamma": 90.0}}}, "values": {"surface_energy_J_per_m2": 2.45, "work_function_eV": 5.02, "tensile_surface_stress_averaged_over_directions_N_per_m": 0.1, "outer_atoms_move_out_from_slab_middle_A": {"Ge": 0.0}}, "ground_state": {"method": "r²SCAN", "program": "dft", "energy_above_hull_meV_per_atom": 6, "magnetic_order": "none"}, "notes_on_the_results": {"notes": ["Another cut of this face gives 2.39 J/m²."]}, "run_times": {"this_property": ["The learned potential PET-OMat, first guess at the structure, which DFT may not use (2 atoms): 8 s on 4 vCPUs (AMD EPYC).", "The learned potential PET-OMat, screening and relaxations of candidate slabs, 3 runs (at most 112 atoms): from 33 s (1 face) to 47 s (7 faces) on 16 vCPUs (AMD EPYC), summing to 1.9 min.", "r²SCAN relaxation in a fixed cell, 5 runs (cell with vacuum): from 11 s (12 atoms, 100 k-points, 6 steps) to 45 s (20 atoms, 60 k-points, 6 steps) on 16 vCPUs (AMD EPYC), summing to 2.4 min.", "r²SCAN single point, 5 runs: from 34 s (2 atoms, 5,400 k-points) to 80 s (4 atoms, 2,835 k-points) on 4 vCPUs (AMD EPYC), summing to 4.8 min.", "r²SCAN single point, 4 runs (cell with vacuum): from 21 s (16 atoms, 150 k-points) to 51 s (32 atoms, 80 k-points) on 16 vCPUs (AMD EPYC), summing to 2.5 min.", "Together these used 2.2 vCPU-hours.", "These runs were for 5 cuts of its faces together."]}}